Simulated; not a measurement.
{"step": "cyclo[C(CHC)CHCHCHCHCH]* + O* → cyclo[C(CHC)CHCCHCHCH]* + OH*", "face": "Ru(10-11)", "about": "Part of a network of reactions for the thermal atomic layer deposition of Ru on itself. The slab was cut from the crystal at rev-vdW-DF2's lattice (a = 2.711, c = 4.276 Å), and is 6.5 Å thick, with its lowest 50% of atoms held. In rev-vdW-DF2 its surface energy is 10% above that of the lowest face that was tried, (0001). In rev-vdW-DF2's tests of this slab with Cl, CO and an adatom, a finer k-mesh than the energies' moved an energy of adsorption by up to 0.02 eV (1.0%), a wider cell (where the site was the same) by 0.008 eV (0.4%), and more held layers by 0.09 eV (4.8%), where the percentages are of those energies' mean size.", "method": "Plane-wave PAW DFT in our DFT code. rev-vdW-DF2 made the structures and vibrations, from starts that learned potentials proposed, and r²SCAN+rVV10, optB88-vdW and RPBE are single points on those structures. optB88-vdW is close kin to rev-vdW-DF2, so their agreement shows little, and RPBE has no dispersion, so it binds large fragments too weakly. A star marks what is adsorbed. Each fragment is alone in its cell on a clean face, where a film that grows is crowded and rough. Energies are electronic, with no zero-point energy unless they say so. The slab is Ru56, with its lowest 28 atoms held, in a cell of 0.93 nm² by 22.5 Å, with a dipole correction. Its k-mesh is 2×2 shifted for structures and 3×3 for energies, which are extrapolated from a Gaussian smearing of 0.2 eV. Each energy had a search for lower electronic states. rev-vdW-DF2's also tested for a magnet, and the other methods have spin only where it found one. Wavenumbers are with the slab held still, so by the reduced mass the stretch of a bond to one of its atoms is too low, by up to about half where that atom is much the lighter. Reactants and products are each at their lowest found, and apart, from runs that aren't among those timed here. Atoms count as bonded within 1.22 times the sum of their covalent radii plus 0.1 Å, and hollows of different stacking aren't told apart.", "search": "The learned potential PET-MAD began 18 scans and 40 guesses with the bonds half made, and refined the lowest, which it also tried at 24 other places. Another learned potential climbed from 32 copies of the lowest tops. DFT tried 4 of the lowest paths, and a lower one may exist. Moves between sites and conformers are taken to be faster than the step. One calculator jumped between all these structures, which is the likely cause of any warning on its trajectory's energy.", "known_errors": ["Against 15 barriers of small molecules on Ru, Rh, Ir and NiAl, derived from measurements (three are those of functionals that match molecular beams, one of them RPBE), the mean absolute error was 0.41 eV (46% of the mean size) in rev-vdW-DF2, 0.50 (55%) in r²SCAN+rVV10, 0.35 (39%) in optB88-vdW and 0.16 (18%) in RPBE. On average rev-vdW-DF2 put the 7 from the gas 0.56 eV (77%) too low, the 5 splittings on the surface 0.29 eV (31%) too low and the 3 recombinations 0.28 eV (22%) too high. In rev-vdW-DF2, 29 differences between them of over 0.2 eV (0.87 on average) were 58% off, and 86% had the right sign. So rev-vdW-DF2 missed our pass mark (0.2 eV and 25%, with differences under 50% off and 85% right in sign). RPBE met it. Trends between faces are barely tested. No measured case had a halogen, a precursor or a large ligand, or was on Mo or a silicide.", "A random 162 steps were searched again on PET-MAD alone, about three times as hard and from another seed. In rev-vdW-DF2 its top was over 0.1 eV lower (about 14% of a typical barrier) in 24, and that much higher in 11. Only 10 of the lower ones were converged saddles that lead to the products, and those were at most 0.5 eV lower.", "As a test of the program alone, VASP made r²SCAN+rVV10 single points on the same structures for 1099 steps of smaller fragments without spin. Its barriers differed from our DFT code's by a mean 0.004 eV (0.6% of their mean size), and by at most 0.03."], "outcome": "The top is a saddle that was converged on DFT's forces, with a negative curvature along its mode. DFT relaxations from its two sides gave the structures before and after it. Those could stop at 0.05 eV/Å, so either may be a shelf and no true minimum.", "top_above_the_reactants_eV": {"rev-vdW-DF2": 1.87, "r²SCAN+rVV10": 1.93, "optB88-vdW": 1.9, "RPBE": 2.01, "range": "0.14 eV, 7% of their mean size (0.06 eV without RPBE)"}, "reaction_energy_eV": {"rev-vdW-DF2": 0.82, "r²SCAN+rVV10": 0.79, "optB88-vdW": 0.91, "RPBE": 0.99, "range": "0.20 eV, 23% of their mean size (0.12 eV without RPBE)", "signs": "agree"}, "rates": {"about": "By transition-state theory, at kT/h over the highest in free energy of the top and the two sides, with no tunnelling, diffusion or count of equivalent paths. Where two fragments meet, a constant is per site, and is to be multiplied by both coverages. The adsorbate's atoms vibrate harmonically on a rigid slab, with imaginary modes and those under 50 cm⁻¹ raised to that, which understates the entropy of what is loosely bound.", "°C": [200, 300, 400], "forward": {"rev-vdW-DF2_zero_point_change_to_the_top_eV": -0.16, "rev-vdW-DF2_prefactor_over_the_top_at_300_°C_per_s": "7.2e+12", "log10_rate_constant_per_s": {"rev-vdW-DF2": [-5.4, -2.2, 0.1], "r²SCAN+rVV10": [-6.1, -2.7, -0.3], "optB88-vdW": [-5.7, -2.4, -0.1], "RPBE": [-6.9, -3.4, -0.9], "range": [1.5, 1.2, 1.0], "range_without_RPBE": [0.7, 0.5, 0.4]}}, "backward": {"rev-vdW-DF2_zero_point_change_to_the_top_eV": -0.08, "rev-vdW-DF2_prefactor_over_the_top_at_300_°C_per_s": "5.0e+12", "log10_rate_constant_per_s": {"rev-vdW-DF2": [2.4, 4.2, 5.4], "r²SCAN+rVV10": [1.3, 3.3, 4.7], "optB88-vdW": [3.1, 4.7, 5.9], "RPBE": [2.7, 4.4, 5.6], "range": [1.8, 1.4, 1.2], "range_without_RPBE": [1.8, 1.4, 1.2]}}}, "in_rev-vdW-DF2": {"apart": {"cyclo[C(CHC)CHCHCHCHCH]*": "C to 4 Ru; C to 1 Ru (×7)", "O*": "O to 3 Ru", "cyclo[C(CHC)CHCCHCHCH]*": "C to 4 Ru; C to 1 Ru (×5); C to 2 Ru (×2)", "OH*": "O to 3 Ru"}, "along_the_path": {"before": {"eV_against_the_top_on_the_structures_mesh": -1.28, "parting_C11–H12_Å": 1.09, "forming_H12–O15_Å": 2.52, "bonded": "C to 3 Ru; C to 1 Ru (×7); O to 2 Ru"}, "top": {"eV_against_the_top_on_the_structures_mesh": 0.0, "parting_C11–H12_Å": 1.46, "forming_H12–O15_Å": 1.24, "bonded": "C to 3 Ru; C to 1 Ru (×6); C to 2 Ru; O to 2 Ru"}, "after": {"eV_against_the_top_on_the_structures_mesh": -0.59, "parting_C11–H12_Å": 2.27, "forming_H12–O15_Å": 0.98, "bonded": "C to 3 Ru; C to 1 Ru (×6); C to 2 Ru; O to 2 Ru"}}, "at_the_top": {"bonds_to_the_slab_Å": {"C1–Ru(s)": [2.0, 2.07, 2.08], "C2–Ru(s)": [2.28], "C4–Ru(s)": [2.24], "C5–Ru(s)": [2.18], "C7–Ru(s)": [2.29], "C9–Ru(s)": [2.16], "C11–Ru(s)": [2.46, 2.46], "C13–Ru(s)": [2.11], "O15–Ru(s)": [1.95, 2.13]}, "own_bonds_Å": {"C1–C2": 1.43, "C2–C4": 1.49, "C4–C5": 1.46, "C5–C7": 1.42, "C7–C9": 1.46, "C9–C11": 1.46, "C4–C13": 1.47, "C11–C13": 1.47, "H12–O15": 1.24}, "bader_charge_e": -1.62, "bader_charges_e": {"C1": -0.46, "C2": -0.09, "C4": -0.07, "C5": -0.1, "C7": -0.11, "C9": -0.12, "C11": -0.33, "C13": -0.11, "O15": -0.93}, "work_function_eV": {"clean": 5.2, "with_it": 4.55}, "d_band_centre_of_the_bonded_atoms_when_clean_eV": -1.38, "largest_move_of_a_slab_atom_Å": 0.2, "wavenumbers_cm-1": "1563i 113 140 207 291 306 329 354 360 410 430 461 501 512 523 547 579 626 630 729 760 763 790 810 847 890 925 990 1094 1106 1129 1155 1185 1221 1248 1295 1326 1356 1375 1424 3002 3012 3021 3064 3075", "structure_Å": "C1 0.00 0.00 1.17; C2 -0.85 0.91 1.87; H3 -0.42 1.71 2.48; C4 -2.30 0.61 1.99; C5 -2.67 -0.80 2.15; H6 -1.93 -1.46 2.60; C7 -4.04 -1.18 2.12; H8 -4.34 -2.13 2.56; C9 -5.07 -0.18 1.85; H10 -6.08 -0.44 2.21; C11 -4.74 1.23 1.74; H12 -6.12 1.70 1.72; C13 -3.36 1.62 2.08; H14 -3.15 2.63 2.45; O15 -7.35 1.59 1.52; Ru(s) -0.41 1.38 -0.32; Ru(s) -0.37 -1.38 -0.24; Ru(s) -7.91 0.01 0.20; Ru(s) -2.99 1.41 0.02; Ru(s) -3.01 -1.45 0.09; Ru(s) -5.26 -0.05 -0.29; Ru(s) -7.88 2.81 0.11"}}, "run_times": ["a search for a fragment's poses with the learned potential PET-MAD (70 atoms): 525 s on 16 vCPUs (AMD EPYC).", "a search for a step's saddles with the learned potential PET-MAD (71 atoms): 894 s on 16 vCPUs (AMD EPYC).", "rev-vdW-DF2 search for a saddle and its ends in our DFT code, with the learned potential PET-MAD choosing the steps, 2 runs (71 atoms): 316 to 660 s each on 16 vCPUs (AMD EPYC, Intel Xeon).", "rev-vdW-DF2 relaxation of a slab in our DFT code (56 atoms): 27 s on 16 vCPUs (AMD EPYC).", "rev-vdW-DF2 single point on a slab in our DFT code, with a search for lower electronic states, 3 runs (56 to 71 atoms): 19 to 354 s each on 16 vCPUs (AMD EPYC).", "r²SCAN+rVV10 single point on a slab in our DFT code, with a search for lower electronic states, 2 runs (56 to 71 atoms): 132 to 134 s each on 16 vCPUs (AMD EPYC).", "optB88-vdW single point on a slab in our DFT code, with a search for lower electronic states, 2 runs (56 to 71 atoms): 45 to 62 s each on 16 vCPUs (AMD EPYC, Intel Xeon).", "RPBE single point on a slab in our DFT code, with a search for lower electronic states, 2 runs (56 to 71 atoms): 38 to 65 s each on 16 vCPUs (AMD EPYC, Intel Xeon).", "searches for saddles and their ends with a learned potential, and not DFT (71 atoms): 7 s on one shared H100.", "rev-vdW-DF2 force constants of an adsorbate by finite differences in our DFT code, 3 runs (71 atoms): 376 to 769 s each on 16 vCPUs (AMD EPYC, Intel Xeon)."]}